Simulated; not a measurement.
{"formula": "Er2S3", "space_group": "P2_1/m", "property": "relaxed structure and ground state", "method": {"name": "HSEsol", "program": "our DFT code", "in_general": "The crystal is relaxed with density functional theory in our DFT code, a plane-wave PAW code, using HSEsol, a hybrid of PBEsol with a quarter of exact exchange at short range, with spin. DFT starts from a learned potential's guess (PET-MAD or PET-OMat) where that lies near the starting structure, and from the starting structure too where the guess goes far. A few collinear magnetic orders are tried wherever a moment survives, and the relaxation keeps the starting symmetry unless such an order lowers it. All this is at 0 K, for perfectly ordered crystals, without zero-point energy, spin–orbit coupling, a Hubbard U or long-range dispersion forces. Here r²SCAN relaxes each crystal first and searches its magnetic orders. HSEsol then relaxes it again on a coarser k-mesh, and its energy is corrected to the usual mesh by the change that r²SCAN shows between the two. In HSE06, where we tested it, that leaves an error of about 2 meV per atom in an insulator, and up to 20 in a metal. Where both functionals give a crystal no moments and a gap of over 0.15 eV, and r²SCAN shows that the coarser mesh displaces its structure, that is corrected in the same way.", "caveats": ["Holding 4f in the core can leave false steps in formation energy against La and Lu, which keep it in the valence. We haven't measured them in HSEsol. A frozen 4f shell overstates the lanthanides' contraction. In our r²SCAN tests against measured cells, insulators' volumes were typically 2% too large with Pr or Nd and 1 to 2% too small with Dy to Tm, against 0.5% too large with Y, La or Lu.", "HSEsol keeps HSE06's screening length, which HSE06's authors chose partly by its agreement with 13 solids' measured band gaps, and this crystal may have been among them.", "Our PAW files hold the 4f electrons of Er in the core, as those of a trivalent ion, so its 4f moments and levels are left out unless a method treats that shell by name."]}, "notes": ["Er is calculated as trivalent, with its 4f electrons held in the core, so their moment and levels are left out. Its PAW file is pslibrary's, regenerated by Quantum ESPRESSO 7.5's atomic code with an added f projector that was set by agreement with VASP.", "Holding 4f in the core can leave false steps in formation energy against La and Lu, which keep it in the valence. We haven't measured them in HSEsol. A frozen 4f shell overstates the lanthanides' contraction. In our r²SCAN tests against measured cells, insulators' volumes were typically 2% too large with Pr or Nd and 1 to 2% too small with Dy to Tm, against 0.5% too large with Y, La or Lu."], "values": {"volume_Å3_per_atom": 22.41, "density_g_per_cm3": 6.38, "band_gap_eV": 2.13, "least_direct_gap_eV": 2.13, "magnetic_order_without_4f_moments": "none"}, "structure": {"cell": {"a": 9.996, "b": 3.938, "c": 17.276, "beta": 98.7}, "sites": [["Er", "2e", 0.0141, 0.25, 0.1011], ["Er", "2e", 0.3106, 0.25, 0.479], ["Er", "2e", 0.3124, 0.25, 0.7792], ["Er", "2e", 0.3756, 0.25, 0.0699], ["Er", "2e", 0.6696, 0.25, 0.7185], ["Er", "2e", 0.951, 0.25, 0.385], ["S", "2e", 0.1325, 0.25, 0.9685], ["S", "2e", 0.1808, 0.25, 0.318], ["S", "2e", 0.2322, 0.25, 0.6266], ["S", "2e", 0.4472, 0.25, 0.9248], ["S", "2e", 0.4927, 0.25, 0.2317], ["S", "2e", 0.5481, 0.25, 0.5758], ["S", "2e", 0.7888, 0.25, 0.8693], ["S", "2e", 0.863, 0.25, 0.2184], ["S", "2e", 0.8853, 0.25, 0.533]], "relaxed_in": "HSEsol", "starting_structure": "a measured one from the Crystallography Open Database", "before_relaxation": {"space_group": "P2_1/m", "cell": {"a": 10.072, "b": 3.976, "c": 17.389, "beta": 98.66}, "sites": [["Er", "2e", 0.0132, 0.25, 0.1014], ["Er", "2e", 0.311, 0.25, 0.4794], ["Er", "2e", 0.313, 0.25, 0.7796], ["Er", "2e", 0.3755, 0.25, 0.07], ["Er", "2e", 0.6705, 0.25, 0.7188], ["Er", "2e", 0.9508, 0.25, 0.3849], ["S", "2e", 0.1331, 0.25, 0.9685], ["S", "2e", 0.1795, 0.25, 0.3171], ["S", "2e", 0.2321, 0.25, 0.6269], ["S", "2e", 0.4474, 0.25, 0.9244], ["S", "2e", 0.4925, 0.25, 0.2323], ["S", "2e", 0.5481, 0.25, 0.5762], ["S", "2e", 0.7892, 0.25, 0.8688], ["S", "2e", 0.863, 0.25, 0.2176], ["S", "2e", 0.8847, 0.25, 0.5335]]}}, "measured": ["Measured at an unlisted temperature: a = 10.072 Å, b = 3.976 Å, c = 17.389 Å and β = 98.66° (Journal of Alloys and Compounds 323, 91, 2001; COD 1526828). The relaxed volume is 2.4% smaller. In the measured cell, the relaxed fractional coordinates put every atom within 0.02 Å of its measured place."], "notes_on_the_results": {"notes": ["Relaxed Er₂S₃: space group P2_1/m, 30 atoms in the primitive cell, 22.41 Å³ per atom, 6.38 g/cm³", "Neighbours: Er1 and Er3 have 6 S at 2.63 to 2.80 Å [ErS₆ octahedron, angles 77 to 109°]. Er2, Er4 and Er6 have 7 S at 2.64 to 2.89 Å. Er5 has 6 S at 2.58 to 2.77 Å [ErS₆ octahedron, angles 84 to 98°]. S1, S2, S3 and S8 have 4 Er at 2.61 to 2.89 Å. S4 and S6 have 4 Er at 2.58 to 2.71 Å. S5 and S7 have 5 Er at 2.69 to 2.86 Å. S9 has 5 Er (1 at 2.73, 2 at 2.76 and 2 at 2.80 Å). The shortest Er–Er distance is 3.71 Å.", "Formation energy: −2.354 eV per atom, from hcp Er (space group P6_3/mmc) and orthorhombic S₈ (space group Fddd).", "Magnetism: no moments. Er's 4f moment is left out, since its 4f electrons are held in the core.", "r²SCAN had relaxed the crystal to 23.08 Å³ per atom.", "Band gap (HSEsol): 2.13 eV, direct, at Γ. On this structure r²SCAN's gap is 1.74 eV, and direct."]}, "run_times": {"this_calculation": ["The learned potential PET-OMat, first guess at the structure, which DFT may not use (30 atoms): 8 s on 4 vCPUs (Intel Xeon).", "Our DFT code, r²SCAN single point, 3 runs (30 atoms): from 12 s (60 k-points) to 28 s (16 k-points, spin-polarised) on 16 vCPUs (AMD EPYC), summing to 56 s.", "Our DFT code, r²SCAN single point (30 atoms, 10 k-points): 11 s on 4 vCPUs (AMD EPYC).", "Our DFT code, r²SCAN relaxation (30 atoms, 16 k-points, 6 steps): 23 s on 16 vCPUs (AMD EPYC).", "Our DFT code, HSEsol relaxation (30 atoms, 10 k-points, 6 steps): 6.5 min on 32 vCPUs (AMD EPYC).", "Our DFT code, r²SCAN single point with band energies, 2 runs (30 atoms, 16 k-points): 5 s (bands at 5 k-points) and 17 s (bands at 52 k-points) on 16 vCPUs (AMD EPYC).", "Our DFT code, HSEsol single point (30 atoms, 18 k-points): 99 s on 32 vCPUs (AMD EPYC).", "Together these used 4.8 vCPU-hours."]}}